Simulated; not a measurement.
{"material": "amorphous Si₇₀Y₃₀ oxide", "family": "silicate glasses and oxynitrides", "design": {"base": "Si", "second": "Y", "second_percent": 30, "third": null, "third_percent": 0, "fourth": null, "fourth_percent": 0, "nitrogen": 0}, "nominal_atomic_percent": {"O": 64.91, "Si": 24.56, "Y": 10.53}, "method": "One cell of this glass, which learned potentials quenched from the melt and DFT then relaxed. One cell's values scatter about the glass's. Springs kept the hot anions from pairing. So fast a quench leaves more disorder than a real glass has, and the composition may really crystallise or unmix. VASP then calculated the cells in r²SCAN+rVV10 at one k-point, without spin. A cell counts as relaxed if no force is over 0.15 eV/Å. A learned potential proposes how the ions follow a strain or a field, and directions in which it slides are pinned. That can leave one cell's modulus a fifth too high. The moduli are Voigt's averages, an upper bound. Neighbours are counted within 1.32 times the cation's usual distance to its three nearest anions, and their means are over the cations. The mean bond length averages each kind of bond's median. The formation energy is from the elements' crystals and molecules, whose runs had their own cutoff and k-meshes, with no correction. The electrons' responses are plain r²SCAN's. The spectrum is of independent electrons on a finer mesh, with the empty bands raised by HSE06's shift. Tauc's line is fitted where α is 30,000 to 200,000 per cm, and no gap is given where it ends well below the cells' lowest transitions. The index is at 633 nm, from ε∞ in a finite field, with that spectrum's dispersion.", "check_against_measurements": {"summary": "Against measurements on dense films and bulk glasses of oxides and oxynitrides, this method's mean error, and its root-mean-square error in a change, were: density 1% low and 5% (45 cases); Young's modulus 18% low and 21% (29 cases); index 1% high and 3% (34 cases); dielectric constant κ 3% low and 37% (76 cases); Tauc gap 13% low and 23% (31 cases, and 1 with no value). Over amorphous materials of all sorts, they were 1% high and 2% for 50 bond lengths, and 1% high and 13% for 53 coordination numbers. No formation energy or thermal conductivity was compared.", "properties": {"density": {"bar": "met", "least_change_taken_as_resolved": "12%"}, "Young's modulus": {"bar": "missed, with an error in a change of 21% (23% among films), against a bar of 11% and 64% for predicting no change", "least_change_taken_as_resolved": "26%"}, "refractive index": {"bar": "missed, with an error in a change of 4.1% among films, against a bar of 3.5% and 19% for predicting no change", "least_change_taken_as_resolved": "7%"}, "dielectric constant κ": {"bar": "missed, with an error in a change of 37% (45% among films), against a bar of 15% and 90% for predicting no change", "least_change_taken_as_resolved": "57%"}, "Tauc gap": {"bar": "missed, with an error in a change of 23%, against a bar of 9% and 39% for predicting no change", "least_change_taken_as_resolved": "26%"}, "mean bond length": {"bar": "missed, with an error in a change of 2.7% among films, against a bar of 2% and 22% for predicting no change", "least_change_taken_as_resolved": "4%"}, "mean coordination number": {"bar": "missed, with an error in a change of 13% (15% among films), against a bar of 10% and 69% for predicting no change", "least_change_taken_as_resolved": "17%"}}}, "atoms_in_the_cell": {"O": 65, "Si": 25, "Y": 10}, "density_g_per_cm3": 3.311, "mean_coordination": 4.743, "mean_bond_length_angstrom": 1.905, "formation_energy_ev_per_atom": -3.219, "failures": ["It gave no elastic constants. They came out unstable, which this method's noise can cause."], "structure_from_the_learned_potential": {"cubic_cell_side_angstrom": 11.005, "positions_angstrom": {"O": [[8.806, 9.066, 6.17], [3.616, 1.416, 3.448], [0.384, 7.267, 2.338], [8.548, 3.97, 5.942], [9.035, 8.766, 9.049], [8.272, 4.645, 8.61], [7.37, 6.25, 5.881], [6.438, 3.224, 7.32], [7.061, 7.057, 2.042], [2.013, 3.425, 10.928], [1.15, 10.872, 1.077], [1.781, 2.631, 2.3], [4.826, 7.062, 0.061], [10.203, 1.309, 0.395], [9.849, 6.181, 5.6], [6.536, 5.048, 10.598], [5.162, 8.901, 2.097], [4.156, 9.603, 10.807], [4.593, 4.759, 1.311], [10.641, 0.401, 6.279], [5.727, 4.338, 4.947], [7.002, 8.718, 4.134], [8.437, 10.947, 4.415], [0.344, 7.758, 10.011], [3.46, 7.812, 6.369], [6.274, 8.158, 7.216], [9.687, 9.028, 0.727], [3.641, 9.888, 4.769], [8.477, 3.322, 10.914], [10.764, 10.374, 9.743], [1.884, 5.824, 0.727], [5.224, 6.814, 3.776], [2.457, 3.443, 8.355], [1.803, 9.989, 6.572], [2.456, 5.901, 3.236], [1.252, 1.343, 9.633], [0.432, 4.159, 3.999], [9.484, 8.843, 3.449], [10.791, 6.562, 7.795], [0.054, 4.064, 6.854], [8.908, 6.012, 10.925], [1.468, 5.877, 5.651], [3.783, 1.834, 10.11], [5.982, 2.846, 2.406], [1.8, 1.509, 5.47], [8.912, 2.117, 7.545], [6.929, 2.002, 5.124], [4.127, 5.056, 7.128], [4.124, 4.86, 9.743], [0.953, 10.529, 4.002], [4.42, 2.134, 5.885], [6.3, 10.542, 5.827], [2.907, 3.764, 4.631], [2.166, 6.138, 8.663], [6.182, 0.308, 3.262], [10.873, 4.113, 1.428], [5.337, 0.922, 0.925], [6.715, 10.502, 8.331], [2.846, 8.093, 1.642], [0.196, 5.054, 9.949], [7.981, 0.865, 9.963], [10.355, 1.984, 3.288], [4.32, 10.057, 7.418], [8.415, 5.257, 3.534], [7.971, 1.243, 1.563]], "Si": [[1.846, 4.949, 4.379], [10.163, 8.882, 10.206], [6.123, 7.925, 3.023], [6.893, 0.466, 4.688], [8.039, 3.466, 7.468], [5.007, 5.458, 10.922], [8.626, 1.727, 0.122], [2.398, 2.486, 9.636], [6.404, 1.35, 2.046], [5.908, 9.726, 7.174], [8.111, 4.794, 10.295], [3.228, 4.91, 8.393], [0.938, 4.589, 0.298], [0.668, 6.41, 9.176], [0.471, 0.466, 10.748], [0.109, 5.596, 6.48], [8.47, 9.276, 4.605], [4.268, 8.374, 0.794], [3.29, 9.366, 6.262], [1.849, 6.814, 2.021], [1.041, 0.001, 5.58], [3.178, 2.167, 4.823], [0.335, 3.122, 2.684], [5.797, 2.998, 5.818], [8.488, 5.401, 5.116]], "Y": [[3.78, 2.681, 1.435], [10.266, 10.741, 2.498], [6.233, 4.969, 2.906], [8.942, 10.947, 8.123], [5.245, 0.188, 9.892], [5.105, 6.523, 5.984], [9.297, 7.048, 1.87], [10.347, 2.488, 5.643], [8.434, 7.387, 7.439], [2.963, 10.365, 2.903]]}}, "structure_relaxed_by_dft": {"cubic_cell_side_angstrom": 10.968, "positions_angstrom": {"O": [[8.764, 9.035, 6.186], [3.603, 1.402, 3.439], [0.39, 7.243, 2.362], [8.519, 3.973, 5.927], [8.994, 8.724, 9.039], [8.239, 4.667, 8.584], [7.349, 6.254, 5.835], [6.409, 3.235, 7.308], [7.044, 7.051, 2.024], [1.999, 3.407, 10.884], [1.177, 10.826, 1.076], [1.764, 2.617, 2.293], [4.807, 7.045, 0.045], [10.202, 1.313, 0.391], [9.824, 6.174, 5.566], [6.524, 5.024, 10.607], [5.147, 8.895, 2.065], [4.099, 9.584, 10.745], [4.55, 4.742, 1.305], [10.583, 0.396, 6.277], [5.711, 4.325, 4.907], [6.968, 8.693, 4.13], [8.419, 10.912, 4.419], [0.353, 7.73, 10.0], [3.437, 7.764, 6.364], [6.241, 8.115, 7.204], [9.661, 9.014, 0.746], [3.611, 9.84, 4.752], [8.466, 3.313, 10.873], [10.746, 10.328, 9.708], [1.865, 5.808, 0.714], [5.188, 6.8, 3.731], [2.444, 3.435, 8.307], [1.771, 9.928, 6.565], [2.467, 5.874, 3.219], [1.264, 1.326, 9.578], [0.425, 4.154, 3.986], [9.452, 8.805, 3.458], [10.752, 6.557, 7.769], [0.052, 4.059, 6.835], [8.897, 6.011, 10.896], [1.477, 5.871, 5.634], [3.788, 1.844, 10.07], [5.984, 2.837, 2.386], [1.788, 1.491, 5.471], [8.881, 2.119, 7.532], [6.917, 2.003, 5.125], [4.118, 5.024, 7.064], [4.133, 4.838, 9.683], [0.931, 10.489, 3.997], [4.403, 2.119, 5.883], [6.274, 10.504, 5.818], [2.897, 3.744, 4.618], [2.17, 6.122, 8.632], [6.17, 0.301, 3.257], [10.817, 4.102, 1.422], [5.328, 0.905, 0.922], [6.689, 10.453, 8.316], [2.836, 8.066, 1.634], [0.186, 5.029, 9.896], [7.98, 0.855, 9.92], [10.297, 1.977, 3.284], [4.289, 10.02, 7.392], [8.401, 5.231, 3.5], [7.973, 1.218, 1.557]], "Si": [[1.845, 4.934, 4.367], [10.132, 8.852, 10.185], [6.098, 7.916, 2.998], [6.874, 0.468, 4.686], [8.014, 3.471, 7.452], [4.984, 5.438, 10.882], [8.624, 1.719, 0.116], [2.398, 2.481, 9.588], [6.402, 1.334, 2.037], [5.878, 9.683, 7.159], [8.099, 4.79, 10.274], [3.227, 4.894, 8.339], [0.921, 4.567, 0.288], [0.671, 6.394, 9.144], [0.497, 0.454, 10.707], [0.113, 5.592, 6.456], [8.439, 9.238, 4.615], [4.242, 8.359, 0.77], [3.26, 9.318, 6.248], [1.847, 6.789, 2.015], [1.018, 10.956, 5.577], [3.163, 2.148, 4.817], [0.317, 3.111, 2.675], [5.772, 3.0, 5.804], [8.465, 5.393, 5.082]], "Y": [[3.768, 2.661, 1.433], [10.213, 10.707, 2.497], [6.219, 4.956, 2.867], [8.911, 10.894, 8.072], [5.23, 0.196, 9.855], [5.087, 6.504, 5.931], [9.273, 7.031, 1.884], [10.301, 2.478, 5.624], [8.392, 7.342, 7.447], [2.931, 10.322, 2.88]]}}, "run_times": ["melt and quench on the learned potential PET-MAD-S 1.6 (with VASP's single points, to correct its pressure), 6 runs (97 to 102 atoms): 4,743 to 5,230 s each on 4 vCPUs (Intel Xeon).", "r²SCAN+rVV10 relaxation in VASP, 6 runs (97 to 102 atoms): 243 to 2,126 s each on 16 vCPUs (AMD EPYC, Intel Xeon).", "r²SCAN response to a field in VASP, 4 runs (97 atoms): 1,124 to 2,224 s each on 16 vCPUs (AMD EPYC).", "r²SCAN+rVV10 force constants in VASP, 4 runs (97 atoms): 371 to 760 s each on 16 vCPUs (AMD EPYC, Intel Xeon).", "r²SCAN+rVV10 elastic constants in VASP, 5 runs (97 to 102 atoms): 718 to 1,351 s each on 16 vCPUs (AMD EPYC).", "HSE06 levels in VASP, 4 runs (97 atoms): 129 to 435 s each on 16 vCPUs (AMD EPYC, Intel Xeon).", "r²SCAN optical spectrum in VASP, 4 runs (97 atoms): 457 to 766 s each on 16 vCPUs (AMD EPYC, Intel Xeon).", "r²SCAN response to a field in VASP (again, by damped steps, as the Born charges had missed their sum rule) (97 atoms): 3,181 s on 16 vCPUs (AMD EPYC).", "r²SCAN+rVV10 elastic constants in VASP, with no result: 1,025 s on 16 vCPUs (Intel Xeon)."]}